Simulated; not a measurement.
{"formula": "SrHfO3", "space_group": "Pm-3m", "property": "surface energy and band edges", "of": {"face": "(2 1 0)", "terminations": ["HfO2, with SrO at 0.92 Å beneath it as cut", "SrO, with HfO2 at 0.92 Å beneath it as cut"]}, "method": {"name": "r²SCAN on a slab, with HSE06 for the band edges that are marked so", "program": "dft", "known_error": "In our tests on ten faces, ionisation energies were on average 0.4 eV off in HSE06 and 0.8 in r²SCAN, and up to 1.1 and 1.7 too low (MgO), and seven faces' affinities 0.3 and 0.4 eV off on average, and up to 0.9 and 1.2; the surface energy is untested."}, "notes": ["The band edges are the crystal's own, and leave out the face's states in the gap, which either side may hold.", "The cut breaks 26.4 Sr–O (2.91 Å) and 7.9 Hf–O (2.06 Å) bonds per nm², for the two new faces together.", "The slab's two sides differ, so its energy and stress are their means, and any pair of numbers is in the order of the terminations.", "The slab is bare and stoichiometric. A learned potential (PET-OMat) chose its cut and starting positions, from which r²SCAN relaxed it, with its middle held. A reconstruction may have been missed.", "The values leave out spin–orbit coupling.", "The remaining notes are on the crystal's structure and ground state.", "The gap in r²SCAN is typically 20 to 30% too narrow, by our tests."], "caution": "Some of these results are doubtful; see the notes after them.", "values": {"mean_surface_energy_J_per_m2": 1.47, "ionisation_energy_eV": [5.53, 4.4], "electron_affinity_eV": [1.16, 0.03], "ionisation_energy_hse06_eV": [6.13, 5.0], "electron_affinity_hse06_eV": [0.77, -0.36], "filled_surface_states_above_valence_top_eV": 0.35, "empty_surface_states_below_conduction_bottom_eV": 1.14, "mean_tensile_surface_stress_averaged_over_directions_N_per_m": 2.0, "outer_atoms_move_out_from_slab_middle_A": [{"O": {"least": -0.29, "greatest": 0.29}, "Hf": -0.14}, {"Sr": -0.46, "O": -0.1}]}, "structure": {"cell": {"a": 4.118}, "sites": [["Sr", "1a", 0, 0, 0], ["Hf", "1b", 0.5, 0.5, 0.5], ["O", "3c", 0, 0.5, 0.5]], "relaxed_in": "r²SCAN", "starting_structure": "a calculated one from the Materials Project", "slab": {"atoms": 45, "thickness_A": 16.6, "surface_cell": {"a": 4.12, "b": 9.21, "gamma": 90.0}}}, "ground_state": {"method": "r²SCAN", "program": "dft", "energy_above_hull_meV_per_atom": 39, "magnetic_order": "none"}, "notes_on_the_results": {"notes": ["Relaxing moves Sr atoms by up to 1.1 Å, so the values are of a face that has rearranged, and may no longer end as it was cut.", "The lowest of the face's empty states lies only 1.17 eV under the lower of the two vacuum levels. If it's on that side, it may reach well outside the face.", "Another cut of this face gives 1.49 J/m².", "Another cut of this face, which the learned potential puts about as low or lower, wasn't calculated to the end or failed a check.", "The remaining notes are on the crystal's structure and ground state.", "The crystal lies 39 meV per atom above another structure of this formula, one from the Materials Project in space group Pnma."]}, "run_times": {"this_property": ["The learned potential PET-OMat, first guess at the structure, which DFT may not use (5 atoms): 21 s on 4 vCPUs (AMD EPYC).", "The learned potential PET-OMat, screening and relaxations of candidate slabs, 3 runs (at most 128 atoms): from 54 s (1 face) to 4.0 min (7 faces) on 16 vCPUs (AMD EPYC), summing to 6.2 min.", "r²SCAN single point, 12 runs: from 6 s (5 atoms, 150 k-points) to 60 s (30 atoms, 15 k-points, cell with vacuum) on 4 vCPUs (AMD EPYC), summing to 4.5 min.", "r²SCAN single point, 9 runs (cell with vacuum): from 19 s (50 atoms, 12 k-points) to 71 s (90 atoms, 9 k-points) on 16 vCPUs, summing to 5.8 min.", "r²SCAN relaxation in a fixed cell (20 atoms, 16 k-points, cell with vacuum, 6 steps): 24 s on 4 vCPUs (AMD EPYC).", "r²SCAN relaxation in a fixed cell, 9 runs (cell with vacuum): from 15 s (30 atoms, 16 k-points, 5 steps) to 1.7 min (90 atoms, 4 k-points, 7 steps) on 16 vCPUs (AMD EPYC), summing to 6.8 min.", "r²SCAN single point with band energies, 5 runs (cell with vacuum): from 15 s (30 atoms, 25 k-points, bands at 23 k-points) to 2.3 min (90 atoms, 9 k-points, bands at 14 k-points) on 16 vCPUs (AMD EPYC), summing to 5.6 min.", "r²SCAN single point with band energies (5 atoms, 5×5×5 k-mesh, bands at 1 k-point): 5 s on 4 vCPUs (AMD EPYC).", "HSE06 single point with band energies (5 atoms, 5×5×5 k-mesh, bands at 1 k-point): 6 s on 16 vCPUs (AMD EPYC).", "HSE06 single point, 3 runs (cell with vacuum): from 30 s (20 atoms, 9 k-points) to 10 min (50 atoms, 6 k-points) on 16 vCPUs (AMD EPYC), summing to 15 min.", "HSE06 single point (60 atoms, 4 k-points, cell with vacuum): 20 min on 32 vCPUs (AMD EPYC).", "Together these used 22 vCPU-hours.", "These runs were for 5 cuts of its faces together."]}}